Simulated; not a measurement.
{"step": "Ni(iPr-amd)2* → Ni(CH3CH(CH2)NC(CH3)NCH(CH3)CH3)(iPr-amd)* + H*", "covered_by": "C2H5*, 5 in the cell, or 3.0 a nm²", "abbreviations": {"iPr-amd": "N,N'-diisopropylacetamidinate, C8H17N2"}, "face": "NiAl(110)", "about": "Part of a network of reactions for the thermal atomic layer deposition of NiAl on itself. The slab was cut from the crystal at rev-vdW-DF2's lattice (a = 2.881 Å), and is 6.2 Å thick, with its lowest 50% of atoms held and Al and Ni outermost. In rev-vdW-DF2 it had the lowest surface energy of 8 endings of 5 low-index faces that aren't polar, each in its smallest cell, at chemical potentials midway between those of the film's equilibria with its two neighbouring solids. In rev-vdW-DF2's tests of this slab with Cl, CO and an adatom, a finer k-mesh than the energies' moved an energy of adsorption by up to 0.02 eV (1.2%), a wider cell (where the site was the same) by 0.01 eV (1.1%), and more held layers by 0.04 eV (2.9%), where the percentages are of those energies' mean size.", "method": "Plane-wave PAW DFT in our DFT code. rev-vdW-DF2 made the structures and vibrations, from starts that learned potentials proposed, and r²SCAN+rVV10, optB88-vdW and RPBE are single points on those structures. optB88-vdW is close kin to rev-vdW-DF2, so their agreement shows little. RPBE has no dispersion, so it binds large fragments too weakly, to the slab and to each other. A star marks what is adsorbed. Energies are electronic, with no zero-point energy unless they say so. PET-MAD ran with D3 dispersion. The slab is Al56Ni56, with its lowest 56 atoms held, in a cell of 1.64 nm² by 27.5 Å, with a dipole correction. Its k-mesh is 2×2 shifted for structures and 3×3 for energies, which are extrapolated from a Gaussian smearing of 0.2 eV. Each energy had a search for lower electronic states. rev-vdW-DF2's also tested for a magnet, and the other methods have spin only where it found one. In a bond or a structure the slab's atoms are marked (s) and the layer's (l), and z is from the slab's highest atom under the layer alone. Atoms count as bonded within 1.22 times the sum of their covalent radii plus 0.1 Å, and hollows of different stacking aren't told apart. Wavenumbers are with the slab held still, so by the reduced mass the stretch of a bond to one of its atoms is too low, by up to about half where that atom is much the lighter. The layer is held still too, so the stretch of a heavy atom's bond to one of its light atoms can be several times too low. The layer's copies are spectators, and whatever the equation names is added to them. Every structure has that same count, which stay whole on the slab but are arranged anew, and its energy is taken against the layer alone, as its own search arranged it, which needn't be the lowest way. What is added can squeeze the spectators into the rest of a small cell, which can cost more than on a wide face at this coverage. Only a metal atom that is added, bare or in a complex, may bond to spectators, and not if one of its ligands is their like. Any other bond to one counts as another species, and so as another step. Whether such a layer would form, or last at a process's temperature, isn't tested here. Each reactant and product is at its lowest found, in a cell of its own with the whole layer. But Ni(iPr-amd)2* was sought by landing the free molecule, so a lower form may lie behind a barrier. A path may pass through such a form, and the values still count from the given one.", "the_layer_alone_in_rev-vdW-DF2": {"copies_by_their_bonds": {"C to 1 Al": 3, "C to 1 Al and 1 Ni": 2}}, "search": "The learned potential PET-MAD began 18 scans and 40 guesses with the bonds half made, tried tops in 112 further arrangements of the spectators, and refined the lowest. A further search put DFT's top on the clean face among the spectators. DFT tried only the lowest few paths, and a lower one may exist. Moves between sites, of the spectators too, are taken to be faster than the step.", "known_errors": ["Against 15 barriers of small molecules on Ru, Rh, Ir and NiAl, derived from measurements (three are those of functionals that match molecular beams, one of them RPBE), the mean absolute error was 0.41 eV (46% of the mean size) in rev-vdW-DF2, 0.50 (55%) in r²SCAN+rVV10, 0.35 (39%) in optB88-vdW and 0.16 (18%) in RPBE. On average rev-vdW-DF2 put the 7 from the gas 0.56 eV (77%) too low, the 5 splittings on the surface 0.29 eV (31%) too low and the 3 recombinations 0.28 eV (22%) too high. In rev-vdW-DF2, 29 differences between them of over 0.2 eV (0.87 on average) were 58% off, and 86% had the right sign. So rev-vdW-DF2 missed our pass mark (0.2 eV and 25%, with differences under 50% off and 85% right in sign). RPBE met it. Trends between faces are barely tested. No measured case had a halogen, a precursor or a large ligand, or was on Mo or a silicide.", "In all 26 whole reactions that were checked against tabulated enthalpies (of metal halides, carbonyls and RuO₄), all four methods put the way from the gaseous precursor to the film too far uphill, by a mean 1.6 to 1.9 eV a molecule (47% to 57% of the mean size). Their spread doesn't show this error, and how it's shared among the steps is unknown.", "That check is of clean faces. Among spectators only two values were checked, water's binding among O on Ru and CO's barrier to burning among O on Rh (with 0.44 of a layer, against the measured 0.5), and the mean absolute error was 0.18 eV (20% of the mean size) in rev-vdW-DF2, 0.33 (37%) in r²SCAN+rVV10, 0.18 (21%) in optB88-vdW and 0.27 (30%) in RPBE. These are too few for a pass.", "A lower arrangement may exist. A fragment that is no step's reactant has seldom had such a start.", "Of 161 random states and tops on covered faces, a search twice as long from another seed found one lower by over 0.1 eV for 29 (18%), by 1.12 eV at most, and only a higher one for 25. It found one for 1 of the 2 that had none.", "In 14 random cases with no spin in the narrower cells, VASP's r²SCAN+rVV10 gave the saddles' heights over their two ends within 0.008 eV of this program's on average (1.0% of their mean size), and 0.04 eV at worst."], "outcome": "The top is a saddle that was converged on DFT's forces, with a negative curvature along its mode. DFT relaxations from its two sides gave the structures before and after it. Those could stop at 0.05 eV/Å, so either may be a shelf and no true minimum.", "top_above_the_reactants_eV": {"covered": {"rev-vdW-DF2": 1.5, "r²SCAN+rVV10": 1.56, "optB88-vdW": 1.57, "RPBE": 1.35, "range": "0.22 eV, 15% of their mean size (0.07 eV without RPBE)"}, "clean": {"rev-vdW-DF2": 0.97, "r²SCAN+rVV10": 0.77, "optB88-vdW": 1.09, "RPBE": 1.24}}, "top_above_the_free_molecule_eV": {"covered": {"rev-vdW-DF2": 0.14, "r²SCAN+rVV10": 0.14, "optB88-vdW": -0.3, "RPBE": 4.28, "range": "4.58 eV, 377% of their mean size (0.44 eV without RPBE)", "signs": "differ"}, "clean": {"rev-vdW-DF2": -1.1, "r²SCAN+rVV10": -1.46, "optB88-vdW": -1.27, "RPBE": 2.24}}, "rise_of_the_top_from_the_clean_face_eV": {"rev-vdW-DF2": 1.25, "r²SCAN+rVV10": 1.6, "optB88-vdW": 0.97, "RPBE": 2.04, "range": "1.07 eV, 73% of their mean size (0.63 eV without RPBE)", "signs": "agree"}, "rates": {"about": "By transition-state theory, at kT/h over the highest in free energy of the top and the two sides, with no tunnelling, diffusion or count of equivalent paths. Where two fragments meet, a constant is per site, and is to be multiplied by both coverages. The adsorbate's atoms vibrate harmonically on a rigid slab, with imaginary modes and those under 50 cm⁻¹ raised to that, which understates the entropy of what is loosely bound. They leave out the layer's own vibrations and the entropy of its arrangements. The products apart have no energy here, so no rise to them is counted.", "°C": [200, 300, 400], "forward": {"rev-vdW-DF2_zero_point_change_to_the_top_eV": -0.14, "rev-vdW-DF2_prefactor_over_the_top_at_300_°C_per_s": "3.8e+12", "log10_rate_constant_per_s": {"rev-vdW-DF2": [-2.0, 0.6, 2.4], "r²SCAN+rVV10": [-2.6, 0.1, 2.0], "optB88-vdW": [-2.7, 0.0, 1.9], "RPBE": [-0.4, 1.9, 3.5], "range": [2.3, 1.9, 1.6], "range_without_RPBE": [0.7, 0.6, 0.5]}}, "from_the_gas": {"about": "Of an ideal gas that is trapped at every collision, and then either leaves or takes this step, on 15 sites a nm². It assumes a free way to where the path begins, which may be a ready hole in the layer, so the real chance may be orders of magnitude lower.", "collisions_per_site_and_s_at_10_Pa": [4400.0, 4000.0, 3700.0], "log10_chance_per_collision_if_the_way_in_is_free": {"rev-vdW-DF2": [-11.0, -10.8, -10.7], "r²SCAN+rVV10": [-11.0, -10.8, -10.6], "optB88-vdW": [-6.3, -7.0, -7.4], "RPBE": [-55.1, -47.2, -41.7], "range": [48.8, 40.2, 34.3], "range_without_RPBE": [4.7, 3.8, 3.3]}}}, "in_rev-vdW-DF2": {"apart": {"Ni(iPr-amd)2*": "Ni to 2 Al and 2 Ni; N to 1 Al (×2)"}, "along_the_path": {"before": {"eV_against_the_top_on_the_structures_mesh": -1.04, "parting_C41–H42_Å": 1.1, "bonded": "N to 1 Al (×2)"}, "top": {"eV_against_the_top_on_the_structures_mesh": 0.0, "parting_C41–H42_Å": 1.52, "bonded": "N to 1 Al (×2); C to 1 Ni; H to 1 Ni"}, "after": {"eV_against_the_top_on_the_structures_mesh": -0.9, "parting_C41–H42_Å": 2.71, "bonded": "N to 1 Al (×2); C to 1 Al and 1 Ni; H to 1 Al and 2 Ni"}}, "at_the_top": {"bonds_to_the_slab_Å": {"N7–Al(s)": [2.16], "N34–Al(s)": [2.1], "C41–Ni(s)": [2.16], "H42–Ni(s)": [1.53]}, "own_bonds_Å": {"C2–C6": 1.48, "Ni1–N7": 2.01, "C6–N7": 1.43, "N7–C8": 1.52, "C8–C10": 1.51, "C8–C14": 1.53, "Ni1–N18": 1.88, "C6–N18": 1.3, "N18–C19": 1.47, "C19–C21": 1.52, "C19–C25": 1.53, "C29–C33": 1.49, "Ni1–N34": 1.96, "C33–N34": 1.41, "N34–C35": 1.49, "C35–C37": 1.54, "C35–C41": 1.52, "Ni1–N45": 1.89, "C33–N45": 1.3, "N45–C46": 1.47, "C46–C48": 1.53, "C46–C52": 1.53}, "bader_charge_e": -0.54, "bader_charges_e": {"Ni1": 0.79, "C2": -0.02, "C6": 0.94, "N7": -1.17, "C8": 0.29, "C10": 0.01, "C14": 0.01, "N18": -1.14, "C19": 0.35, "C21": 0.02, "C25": 0.03, "C29": 0.01, "C33": 0.96, "N34": -1.2, "C35": 0.32, "C37": 0.0, "C41": -0.17, "N45": -1.14, "C46": 0.36, "C48": 0.02, "C52": 0.02}, "work_function_eV": {"the_layer_alone": 4.17, "with_it": 2.99}, "wavenumbers_cm-1": "1035i 58 58 67 72 79 87 93 95 110 120 124 130 137 151 163 168 178 186 194 205 211 218 224 229 234 240 246 253 269 274 281 287 302 312 321 330 335 360 391 404 412 417 418 430 457 484 487 489 535 550 581 584 626 640 678 755 774 787 809 823 868 872 897 901 906 910 913 931 935 937 941 949 980 990 998 1015 1023 1049 1086 1105 1108 1116 1117 1130 1134 1143 1159 1163 1164 1197 1218 1234 1281 1289 1292 1309 1319 1329 1331 1335 1340 1344 1348 1349 1354 1355 1365 1366 1368 1389 1401 1402 1416 1420 1422 1427 1429 1429 1431 1434 1435 1438 1442 1448 1450 1453 1457 1459 1610 1616 1786 2830 2908 2927 2931 2935 2937 2939 2940 2942 2942 2946 2959 2963 2997 2997 2998 2999 3001 3003 3003 3007 3007 3010 3012 3015 3018 3023 3025 3034 3046 3053 3057 3088", "to_the_nearest_spectators_Å": ["H9–H(l) 2.02", "H12–H(l) 2.07", "H31–H(l) 2.26"], "structure_Å": "Ni1 0.00 0.00 2.88; C2 2.59 2.87 3.02; H3 2.95 3.05 1.99; H4 2.16 3.81 3.40; H5 3.47 2.62 3.63; C6 1.61 1.76 2.99; N7 1.93 0.44 2.54; C8 3.03 -0.07 3.46; H9 3.93 0.51 3.19; C10 3.37 -1.53 3.25; H11 3.53 -1.77 2.18; H12 4.29 -1.76 3.80; H13 2.59 -2.19 3.65; C14 2.72 0.16 4.94; H15 3.51 -0.30 5.55; H16 1.76 -0.32 5.21; H17 2.65 1.22 5.22; N18 0.37 1.78 3.37; C19 -0.26 2.91 4.07; H20 0.37 3.80 3.88; C21 -1.65 3.24 3.53; H22 -1.90 4.28 3.80; H23 -2.43 2.60 3.94; H24 -1.69 3.16 2.43; C25 -0.26 2.64 5.57; H26 -0.76 1.69 5.80; H27 0.76 2.58 5.97; H28 -0.79 3.45 6.10; C29 -2.71 -2.77 2.94; H30 -2.59 -3.34 3.88; H31 -2.63 -3.48 2.11; H32 -3.72 -2.35 2.92; C33 -1.70 -1.68 2.83; N34 -0.44 -1.78 2.18; C35 0.35 -2.98 2.56; H36 1.35 -2.76 2.15; C37 0.44 -3.17 4.09; H38 1.23 -3.90 4.33; H39 -0.51 -3.56 4.50; H40 0.67 -2.22 4.60; C41 -0.11 -4.27 1.91; H42 -1.14 -4.60 0.84; H43 -0.93 -4.70 2.51; H44 0.70 -5.00 2.00; N45 -1.76 -0.49 3.35; C46 -2.83 0.02 4.22; H47 -2.39 0.92 4.68; C48 -4.05 0.46 3.41; H49 -4.80 0.93 4.08; H50 -4.52 -0.39 2.90; H51 -3.76 1.19 2.64; C52 -3.19 -0.91 5.39; H53 -3.72 -0.32 6.15; H54 -2.28 -1.32 5.85; H55 -3.84 -1.74 5.09; Al(s) 2.11 0.13 0.42; Al(s) -0.27 -1.56 0.10; Ni(s) -0.19 -4.09 -0.24; H(l) 4.99 1.92 2.21; H(l) 5.94 -1.60 2.55; H(l) -3.58 -5.52 2.15"}}, "notes": ["The two faces' tops are bound in unlike ways, so their difference includes a change of path.", "In RPBE the reactant lies above the free molecule at this structure, so barriers and rates from that state mean little there."], "doubts": ["The barrier to getting through the layer from the gas has no estimate here, and may be what limits this step."], "notes_on_the_results": {"doubts": ["The top, with the layer, moves an atom of the slab by about 0.76 Å, so it doesn't simply lie on the face as that was cut."]}, "run_times": ["a search for a fragment's layers with the learned potential PET-MAD (238 atoms): 16,288 s on 16 vCPUs (Intel Xeon).", "anneals by molecular dynamics, and relaxations with a learned potential, and not DFT (147 atoms): 121 s on one shared H100.", "relaxations with a learned potential, and not DFT (147 atoms): 2 s on one shared H100.", "rev-vdW-DF2 relaxation of a slab in our DFT code, 5 runs (147 atoms): 197 to 391 s each on 16 vCPUs (AMD EPYC, Intel Xeon).", "rev-vdW-DF2 single point on a slab in our DFT code, with a search for lower electronic states, 3 runs (147 atoms): 61 to 533 s each on 16 vCPUs (AMD EPYC, Intel Xeon).", "a search for a fragment's poses with the learned potential PET-MAD (167 atoms): 935 s on 16 vCPUs (AMD EPYC).", "a search for a step's saddles with the learned potential PET-MAD, 3 runs (167 to 202 atoms): 1,540 to 4,753 s each on 16 vCPUs (AMD EPYC, Intel Xeon).", "a search for a fragment's poses among spectators with the learned potential PET-MAD (202 atoms): 1,341 s on 16 vCPUs (AMD EPYC).", "rev-vdW-DF2 search for a saddle and its ends in our DFT code, with the learned potential PET-MAD choosing the steps (202 atoms): 6,265 s on 16 vCPUs (Intel Xeon).", "r²SCAN+rVV10 single point on a slab in our DFT code, with a search for lower electronic states (147 atoms): 287 s on 16 vCPUs (AMD EPYC).", "optB88-vdW single point on a slab in our DFT code, with a search for lower electronic states (147 atoms): 234 s on 16 vCPUs (Intel Xeon).", "RPBE single point on a slab in our DFT code, with a search for lower electronic states (147 atoms): 76 s on 16 vCPUs (AMD EPYC).", "rev-vdW-DF2 single point on a slab in our DFT code, with a search for lower electronic states (202 atoms): 822 s on 32 vCPUs (Intel Xeon).", "r²SCAN+rVV10 single point on a slab in our DFT code, with a search for lower electronic states (202 atoms): 296 s on 32 vCPUs (AMD EPYC).", "optB88-vdW single point on a slab in our DFT code, with a search for lower electronic states (202 atoms): 130 s on 32 vCPUs (Intel Xeon).", "RPBE single point on a slab in our DFT code, with a search for lower electronic states (202 atoms): 124 s on 32 vCPUs (Intel Xeon).", "rev-vdW-DF2 force constants of an adsorbate by finite differences in our DFT code, 10 runs (202 atoms): 948 to 4,154 s each on 16 vCPUs (AMD EPYC, Intel Xeon)."]}